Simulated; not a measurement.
{"formula": "ScInIrO6", "space_group": "P-31c", "property": "magnetocrystalline anisotropy and orbital moments", "method": {"name": "r²SCAN with spin–orbit coupling, in the projected form, by second variation", "program": "dft", "known_error": "Our tests hardly cover such a crystal, and so don't give its error. r²SCAN has no unique form for spins that can tilt. On 60 random magnets with small cells, in the DFT code but with older PAW data and coarser k-meshes, the spin–orbit part in its multicollinear form, which we trust less, differed from the projected form's by a median of 21%, and had the other sign for 6. In the projected form, second variation came within 10% of self-consistent runs for 56 of the 58 of those that had both."}, "notes": ["These values belong to the calculated collinear order, which may well not be the real one, and another order would have others.", "With so heavy an element, second variation can be a third off a self-consistent result.", "With 4d and 5d ions we have set three insulators against measurements, whose sizes are uncertain by a factor of two or three. For SrRu₂O₆ and NaOsO₃ r²SCAN gave the measured easy axis, but a smaller size, by up to about five times, or fifteen with canting left out. For (NH₄)₂ReF₆, with rubidium standing in for its ammonium, it gave about twice the size that a powder's susceptibility suggests, and the other sign.", "The anisotropy is for 0 K, and includes the dipolar energy. We haven't tested the orbital moments against measurements.", "The remaining notes are on the crystal's structure and ground state.", "The magnetic orders were compared without spin–orbit coupling, which is strong on Ir, and can change which is lowest.", "r²SCAN can choose the wrong magnetic order, or give one to a crystal that really has none."], "caution": "The crystal's structure or ground state is in some doubt; see the notes after the results.", "values": {"anisotropy_constant_MJ_per_m3": 6.8, "anisotropy_energy_meV_per_magnetic_atom": 4.5, "easy_axis": "[0.19 0 1]", "hard_axis": "[1 0 −0.06]", "direction_is_clear_of_the_known_error": null, "orbital_moments_μB": {"spins along [0.19 0 1]": {"Ir": -0.021, "O": 0.009}, "spins along [120]": {"Ir": -0.02, "O": 0.011}}}, "structure": {"cell": {"a": 5.212, "c": 9.074}, "sites": [["Sc", "2c", "1/3", "2/3", 0.25], ["In", "2b", 0, 0, 0], ["Ir", "2d", "2/3", "1/3", 0.25], ["O", "12i", 0.0226, 0.3613, 0.6321]], "relaxed_in": "r²SCAN", "starting_structure": "a calculated one from the Alexandria database"}, "ground_state": {"method": "r²SCAN", "program": "dft", "energy_above_hull_meV_per_atom": 67, "magnetic_order": "antiferromagnetic", "kind_of_order_is_decided_in_this_method": null}, "notes_on_the_results": {"notes": ["In the calculated order, spins are opposed in 2/3 of the Ir–Ir pairs at 5.21 Å and in 2/3 at 5.44 Å. The real crystal's pattern can be another.", "These values may be far off, even in sign, since it is an insulator whose Ir has a d orbital of the minority spin that is 53% full.", "Spin–orbit coupling is added to the collinear state by second variation. In r²SCAN the spin moments within atomic spheres are Ir ±1.08, O ±0.17 μB. Without spin–orbit coupling, and on a rough k-mesh, the gap is about 0.7 eV.", "The easiest direction comes out as [0.19 0 1]. Spins along [120] cost 4.53 meV per magnetic atom more, and along [1 0 −0.06], the hardest, 6.03. The barrier between the first two is K = 6.80 MJ/m³, to within about 0.05 from the k-points and their smearing. The order has less symmetry than the crystal, and this is for the domain whose spins are reversed by the shortest step along [110] and kept by that along a.", "In meV per magnetic atom, the energy along [120] less that along [0.19 0 1] is made of +4.52 from spin–orbit coupling in second variation and +0.00 from the dipolar fields between the atoms (without a sample's shape). Half the change in each element's spin–orbit energy is Sc +0.08, In −0.11, Ir +2.62, O −0.09. That splits what two elements cause together equally between them, and would add up to the first part if second order were exact. Here the shares add up to +2.51, which is far from it, so they are at best a rough guide to which element causes the anisotropy.", "Orbital moments are means over a site's atoms, projected on orthogonalised (Löwdin) atomic orbitals, in second variation, and positive where parallel to the atom's spin.", "The dipolar part is summed over the spin density of the run without spin–orbit coupling. It leaves out each atom's field on itself, taking an atom to be all the points that lie nearest to it. With touching spheres as the atoms, it would be +0.01 meV per magnetic atom, in place of +0.00.", "In its projected form, r²SCAN sees the spin density only along the direction that is being tested, so a tilt of the spins away from that direction has no exchange field.", "The finest k-mesh has 360 points, with a smearing of 0.05 eV. The directions are compared by their free energies at that smearing. The PAW data and the cutoff, of 627 eV, are the defaults of the DFT code.", "The remaining notes are on the crystal's structure and ground state.", "The magnetic order is undecided, since the states that were compared may fill their orbitals differently.", "Without a U, the gap in r²SCAN of a compound with moments on an open d shell can be several times too narrow.", "Whether the kind of magnetic order is decided isn't given."]}, "run_times": {"this_property": ["r²SCAN single point (36 atoms, 45 k-points, spin-polarised): 46 s on 8 vCPUs (Intel Xeon).", "NumPy and SciPy, dipolar sum over the spin density: 31 s on 8 vCPUs (Intel Xeon).", "r²SCAN single point with force-theorem magnetic anisotropy, continued from the converged state (36 atoms, 45 k-points, 360-point k-mesh for the non-self-consistent bands, spin-polarised): 12 min on 8 vCPUs (Intel Xeon).", "Together these used 1.8 vCPU-hours."]}}